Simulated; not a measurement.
{"material": "amorphous Y₀.₉Al₀.₁O₁.₂₉N₀.₁₄ on 4H-SiC", "family": "amorphous insulators on GaN and silicon carbide", "design": {"channel": "4H-SiC", "host": "Y", "guest": "Al", "share": 0.1, "nitrogen": 0.1}, "what": "one cell of amorphous Y₀.₉Al₀.₁O₁.₂₉N₀.₁₄", "formula": "Al4Y38N6O54", "method": "Quenched from the melt with the learned potential PET-MAD, which also gave the vibrations, and relaxed with its cell in r²SCAN (our DFT code). The gap with vibrations is from one snapshot, so its difference from the gap at rest is noisy. A gap is at Γ. It passes over one filled level for every 20 anions, and up to as many empty ones that are spread over fewer than ten atoms. The optical permittivity is from r²SCAN in VASP.", "check_against_measurements": {"summary": "Barriers for holes were compared with 18 photoemission values from three groups, mostly of simple oxides on GaN. A change of insulator within one group's values was 0.63 eV off, against 1.03 eV for predicting no change, but among the metal oxides alone it was hardly better than predicting no change. Barriers for electrons failed the same check (1.6 eV off, no better than no change), and oxynitrides, the interface's own dipole and the other properties are unchecked.", "properties": {"barrier for holes": {"bar": "missed, with an error in a change of 0.63 eV, where 0.5 was allowed and predicting no change gives 1.03", "least_change_taken_as_resolved": "0.65 eV"}}, "failed": {"barrier for electrons": "an error in a change of 1.63 eV, against a bar of 0.50 and 1.60 for predicting no change"}}, "known_limit": "Against 12 measured cases on GaN and SiC, ten of this method's conduction edges were within about 0.8 eV, as often high as low. MgO's was about 3 eV too low, and that of an oxide of Al and Ti 1.5 eV too high. So a change in the barrier for electrons between insulators was no better than predicting none.", "caveats": ["By our own rule, a cell is partly crystallised if its cations' strongest Bragg peak is over half a perfect crystal's. Glassy ones have 0.15 to 0.4 of it, and some lie between.", "The hybrid's gaps of these glasses can miss those of real films by about 2 eV either way. Silica's is 9.9 eV against a measured 8.9 (Afanas'ev and Stesmans, 2000), and MgO's barriers on GaN are 2.3 eV for holes and 0.1 for electrons, against a measured 1.2 and 2.8 (Supardan and colleagues, 2019)."], "quench_ps": 14.1, "partly_crystallised": false, "density_g_cm3": 4.684, "optical_permittivity_zz": 3.844, "gap_ev": {"r2scan": 3.092, "hse06": 3.905, "dielectric_dependent_pbe0": 4.704, "dielectric_dependent_pbe0_with_vibrations": 4.585}, "cations": {"Al": {"anions_around": 4.0, "median_bond_angstrom": 1.802}, "Y": {"anions_around": 5.895, "median_bond_angstrom": 2.294}}, "largest_force_left_ev_angstrom": 0.031, "structure_from_learned_potential": {"lattice_angstrom": [[11.64, 0.0, 0.0], [0.0, 11.64, 0.0], [0.0, 0.0, 11.64]], "sites_fractional": [["O", 0.6218, 0.8627, 0.9933], ["Y", 0.6412, 0.1958, 0.3486], ["Y", 0.3624, 0.7172, 0.6922], ["Y", 0.4981, 0.4401, 0.8764], ["O", 0.5232, 0.5415, 0.2935], ["O", 0.5506, 0.089, 0.7391], ["Y", 0.2381, 0.3233, 0.6589], ["Y", 0.761, 0.1191, 0.0941], ["Y", 0.792, 0.622, 0.5428], ["Y", 0.4907, 0.0053, 0.9198], ["O", 0.4402, 0.8296, 0.5509], ["O", 0.6501, 0.039, 0.4712], ["Y", 0.919, 0.6251, 0.0576], ["Y", 0.7755, 0.5203, 0.7978], ["O", 0.1655, 0.9051, 0.5553], ["O", 0.8608, 0.966, 0.0412], ["O", 0.8456, 0.7497, 0.9227], ["O", 0.1834, 0.0566, 0.3109], ["Y", 0.49, 0.0049, 0.5657], ["O", 0.6665, 0.0372, 0.2363], ["Y", 0.7157, 0.1965, 0.8227], ["Al", 0.7703, 0.8419, 0.0201], ["O", 0.8111, 0.77, 0.1533], ["O", 0.1128, 0.1889, 0.984], ["N", 0.6743, 0.3759, 0.8738], ["Y", 0.2588, 0.5377, 0.4618], ["O", 0.1923, 0.4101, 0.834], ["Y", 0.1448, 0.0604, 0.6547], ["O", 0.3871, 0.8537, 0.8534], ["Y", 0.8431, 0.8259, 0.7385], ["N", 0.2288, 0.4895, 0.2675], ["O", 0.3264, 0.7124, 0.355], ["Y", 0.2069, 0.8467, 0.9307], ["N", 0.3369, 0.1274, 0.6095], ["O", 0.9867, 0.0428, 0.5447], ["O", 0.8757, 0.4774, 0.9599], ["O", 0.1038, 0.9544, 0.811], ["Y", 0.0816, 0.6009, 0.6927], ["O", 0.954, 0.7154, 0.6161], ["Y", 0.5005, 0.695, 0.419], ["N", 0.4197, 0.3323, 0.7387], ["Y", 0.2668, 0.8804, 0.413], ["Y", 0.8093, 0.0734, 0.5798], ["O", 0.2158, 0.6708, 0.5895], ["Y", 0.7321, 0.8943, 0.3639], ["O", 0.5642, 0.8114, 0.2672], ["Al", 0.1459, 0.3794, 0.1861], ["O", 0.1026, 0.9592, 0.0566], ["O", 0.811, 0.8794, 0.5446], ["Al", 0.4215, 0.1757, 0.7377], ["O", 0.6203, 0.302, 0.4968], ["N", 0.8589, 0.4446, 0.4838], ["Y", 0.4932, 0.974, 0.2233], ["O", 0.8178, 0.523, 0.1908], ["O", 0.2566, 0.2724, 0.1561], ["O", 0.8643, 0.2121, 0.9513], ["O", 0.912, 0.9552, 0.3295], ["O", 0.6258, 0.1251, 0.9779], ["O", 0.828, 0.0209, 0.7678], ["Y", 0.8709, 0.3775, 0.3072], ["O", 0.8039, 0.2572, 0.6534], ["O", 0.0703, 0.7184, 0.0934], ["O", 0.1298, 0.4554, 0.5801], ["O", 0.3856, 0.419, 0.0253], ["O", 0.3747, 0.9964, 0.0814], ["Y", 0.2155, 0.0885, 0.1301], ["Y", 0.9905, 0.8714, 0.1791], ["Y", 0.9992, 0.857, 0.4868], ["Y", 0.6665, 0.6404, 0.2157], ["O", 0.7333, 0.6862, 0.712], ["O", 0.9476, 0.4605, 0.7408], ["Y", 0.9893, 0.0579, 0.9159], ["Y", 0.4983, 0.4148, 0.5824], ["O", 0.6792, 0.4791, 0.6307], ["Y", 0.2488, 0.5577, 0.9452], ["O", 0.736, 0.2823, 0.1976], ["Y", 0.4875, 0.7162, 0.9717], ["O", 0.6149, 0.574, 0.0398], ["O", 0.4306, 0.585, 0.5534], ["Y", 0.4048, 0.4063, 0.2197], ["Y", 0.7275, 0.4098, 0.0512], ["O", 0.1048, 0.8033, 0.3248], ["Y", 0.2124, 0.6729, 0.2123], ["N", 0.418, 0.605, 0.8394], ["O", 0.7028, 0.7005, 0.4028], ["O", 0.1308, 0.2223, 0.5013], ["O", 0.4635, 0.2381, 0.2963], ["O", 0.0337, 0.3018, 0.2585], ["O", 0.3158, 0.7064, 0.0552], ["Y", 0.3114, 0.1871, 0.4163], ["O", 0.4077, 0.0117, 0.3861], ["O", 0.844, 0.2079, 0.4142], ["O", 0.3585, 0.1356, 0.8729], ["Y", 0.0175, 0.1344, 0.3772], ["Y", 0.9825, 0.3338, 0.5936], ["Al", 0.7445, 0.3615, 0.5565], ["O", 0.1073, 0.4429, 0.0498], ["O", 0.3399, 0.3657, 0.4899], ["Y", 0.2732, 0.2813, 0.9525], ["O", 0.0727, 0.2272, 0.7381], ["O", 0.1675, 0.6875, 0.8383], ["Y", 0.01, 0.3488, 0.8991]]}, "structure_after_r2scan": {"lattice_angstrom": [[11.677, 0.04, 0.039], [0.04, 11.642, 0.119], [0.039, 0.119, 11.565]], "sites_fractional": [["O", 0.6226, 0.8609, 0.9952], ["Y", 0.6405, 0.1948, 0.3481], ["Y", 0.3535, 0.7169, 0.6929], ["Y", 0.496, 0.4384, 0.8692], ["O", 0.5228, 0.5406, 0.2991], ["O", 0.5503, 0.0879, 0.7401], ["Y", 0.2385, 0.322, 0.6568], ["Y", 0.7628, 0.1199, 0.0947], ["Y", 0.7952, 0.6223, 0.545], ["Y", 0.4905, 0.0041, 0.9207], ["O", 0.4344, 0.8286, 0.55], ["O", 0.6492, 0.037, 0.4736], ["Y", 0.92, 0.6241, 0.0584], ["Y", 0.7739, 0.5161, 0.7967], ["O", 0.1673, 0.9078, 0.555], ["O", 0.8618, 0.9666, 0.0414], ["O", 0.8488, 0.7533, 0.9248], ["O", 0.1849, 0.0572, 0.3121], ["Y", 0.4885, 0.0022, 0.5674], ["O", 0.6684, 0.0362, 0.2379], ["Y", 0.7147, 0.195, 0.8237], ["Al", 0.7713, 0.8434, 0.0215], ["O", 0.8126, 0.7697, 0.1556], ["O", 0.1123, 0.1904, 0.987], ["N", 0.672, 0.3742, 0.8763], ["Y", 0.2574, 0.5392, 0.4593], ["O", 0.1908, 0.4135, 0.8316], ["Y", 0.1451, 0.0613, 0.6535], ["O", 0.3874, 0.8554, 0.8527], ["Y", 0.8432, 0.8255, 0.7396], ["N", 0.2286, 0.4919, 0.2631], ["O", 0.3293, 0.7126, 0.3522], ["Y", 0.2072, 0.8458, 0.9315], ["N", 0.3378, 0.1275, 0.6099], ["O", 0.9861, 0.042, 0.5461], ["O", 0.8726, 0.4793, 0.9598], ["O", 0.1041, 0.9547, 0.8106], ["Y", 0.0833, 0.5976, 0.6937], ["O", 0.9551, 0.7142, 0.619], ["Y", 0.501, 0.6938, 0.4222], ["N", 0.42, 0.3313, 0.7333], ["Y", 0.2703, 0.8787, 0.4143], ["Y", 0.8082, 0.0741, 0.579], ["O", 0.2101, 0.6725, 0.5829], ["Y", 0.7339, 0.8942, 0.366], ["O", 0.5656, 0.8115, 0.2705], ["Al", 0.1458, 0.3802, 0.1864], ["O", 0.1044, 0.9605, 0.057], ["O", 0.8132, 0.8788, 0.545], ["Al", 0.4221, 0.1748, 0.7371], ["O", 0.6251, 0.3047, 0.4923], ["N", 0.86, 0.4451, 0.4833], ["Y", 0.4964, 0.9732, 0.223], ["O", 0.8169, 0.5233, 0.1917], ["O", 0.2565, 0.2729, 0.1575], ["O", 0.8655, 0.2104, 0.9494], ["O", 0.9139, 0.9556, 0.3292], ["O", 0.6266, 0.12, 0.9802], ["O", 0.8259, 0.0198, 0.7674], ["Y", 0.8693, 0.3756, 0.3077], ["O", 0.8029, 0.2573, 0.6534], ["O", 0.0712, 0.7195, 0.0909], ["O", 0.1293, 0.455, 0.5784], ["O", 0.3849, 0.4184, 0.0221], ["O", 0.3745, 0.9934, 0.0838], ["Y", 0.2163, 0.088, 0.1297], ["Y", 0.99, 0.8708, 0.1781], ["Y", 0.0027, 0.8568, 0.4886], ["Y", 0.6667, 0.6419, 0.2186], ["O", 0.7345, 0.6854, 0.7144], ["O", 0.9467, 0.4591, 0.7403], ["Y", 0.9916, 0.0602, 0.9141], ["Y", 0.4976, 0.414, 0.5736], ["O", 0.6767, 0.4803, 0.6284], ["Y", 0.2502, 0.5577, 0.9465], ["O", 0.7347, 0.2823, 0.1967], ["Y", 0.4874, 0.7159, 0.969], ["O", 0.613, 0.5766, 0.0449], ["O", 0.4242, 0.5837, 0.5554], ["Y", 0.4049, 0.4084, 0.2189], ["Y", 0.7223, 0.4144, 0.0532], ["O", 0.1063, 0.8035, 0.3252], ["Y", 0.2136, 0.6771, 0.2115], ["N", 0.4172, 0.6058, 0.8396], ["O", 0.703, 0.7, 0.4057], ["O", 0.1309, 0.2202, 0.503], ["O", 0.464, 0.2419, 0.2973], ["O", 0.0337, 0.3023, 0.26], ["O", 0.3156, 0.7064, 0.0527], ["Y", 0.3106, 0.1868, 0.414], ["O", 0.4096, 0.0126, 0.3862], ["O", 0.8439, 0.2042, 0.4116], ["O", 0.3591, 0.1378, 0.8746], ["Y", 0.0189, 0.1334, 0.3773], ["Y", 0.983, 0.3335, 0.5955], ["Al", 0.7447, 0.3639, 0.5563], ["O", 0.1048, 0.443, 0.0489], ["O", 0.3382, 0.3659, 0.4855], ["Y", 0.2716, 0.2828, 0.9519], ["O", 0.0713, 0.225, 0.7422], ["O", 0.1738, 0.689, 0.8328], ["Y", 0.0084, 0.3493, 0.9015]]}, "run_times": ["r²SCAN and HSE06 on the channel's crystal in our DFT code (8 atoms): 8 s on 16 vCPUs (Intel Xeon).", "melt, quench and vibrations of the glass with PET-MAD, 6 runs (102 atoms): 2,428 to 3,088 s each on 4 vCPUs (AMD EPYC).", "r²SCAN relaxation of the glass in our DFT code, 6 runs (102 atoms): 143 to 915 s each on 16 vCPUs (AMD EPYC, Intel Xeon).", "levels of the glass in our DFT code, once with HSE06 and twice with dielectric-dependent PBE0, 6 runs (102 atoms): 200 to 409 s each on 16 vCPUs (AMD EPYC, Intel Xeon).", "melt and quench of the insulator on the channel with PET-MAD, 10 runs (274 atoms): 835 to 1,970 s each on 16 vCPUs (AMD EPYC, Intel Xeon).", "r²SCAN relaxation of the stack in our DFT code, 10 runs (370 atoms): 200 to 392 s each on 16 vCPUs (AMD EPYC, Intel Xeon)."]}